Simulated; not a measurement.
{"formula": "Sr2NF", "space_group": "Fd-3m", "property": "point defect", "of": {"defect": "O on N's site"}, "method": {"name": "HSE06 supercell at one k-point, with the atoms held where r²SCAN left them after a search in PBEsol, and corrected for its size", "program": "VASP 6.6.1, with our DFT code for the band gap and the permittivities, and pydefect 0.10.1 for the correction", "known_error": "Twenty donors' levels were 0.13 eV from measured ones on average, but the eight deeper than 0.1 eV were 0.3 off and the worst 1.2."}, "notes": ["Charges from +1 to −1 were calculated, in a supercell of 64 atoms whose images lie 10.6 Å apart. There, at one mean-value k-point, away from Γ, VASP relaxed nine defect structures with PBEsol, and then, with r²SCAN, the best at each charge that the defect held. A relaxation stops, often at its first step in the second functional, once it is predicted to gain under 4 meV more in the first or 8 meV in the second, and that gain is counted. One that runs out of steps may have up to 50 meV left. The size correction (after Kumagai and Oba) uses a static permittivity of 21.", "Only the nearest neighbours are listed, so longer bonds may be left out.", "The remaining notes are on the crystal's structure and ground state.", "The gap in r²SCAN is typically 20 to 30% too narrow, by our tests."], "caution": "Some of these results are doubtful; see the notes after them.", "values": {"host_band_gap_eV": 2.45, "stable_charges": [1, -1], "transition_levels": [{"charges": "+1/-1", "above_valence_band_eV": 1.99, "below_conduction_band_eV": 0.45}]}, "structure": {"origin_choice": 2, "cell": {"a": 10.644}, "sites": [["Sr", "32e", 0.2411, 0.2411, 0.2411], ["N", "16c", 0, 0, 0], ["F", "16d", 0.5, 0.5, 0.5]], "relaxed_in": "r²SCAN", "starting_structure": "a calculated one from the Open Quantum Materials Database"}, "ground_state": {"method": "r²SCAN", "program": "our DFT code", "energy_above_hull_meV_per_atom": 0, "magnetic_order": "none"}, "notes_on_the_results": {"notes": ["VASP then ran HSE06 on three of the defect's structures and on the perfect cell, with the atoms held. Those are the states that were stable in r²SCAN or might become so, and the hybrid hasn't tested any other charge. The valence-band top is the perfect cell's highest level, moved by r²SCAN's step from its k-point to the true top, and the gap of 2.4 eV is HSE06's by our DFT code.", "As the Fermi level rises through the gap, the defect's charge goes from +1 to −1. (+1/−1) lies 1.99 eV above the valence-band top and 0.45 eV below the conduction-band bottom. It takes more than one electron at once (negative U), and there the charge 0 lies 0.25 eV higher.", "Counting from the valence-band top, the study from r²SCAN's energies, in the same gap, has (+1/−1) at 2.06 eV.", "At a charge of +1, it has 6 Sr at 2.60 Å, where N had 6 Sr at 2.57 Å. At a charge of −1, it has 6 Sr at 2.55 to 2.62 Å, where N had 6 Sr at 2.57 Å, and 2 F atoms have moved 2.2 Å off their sites.", "HSE06 often makes so wide a gap too narrow, by a few tenths of an eV or, in the widest, by over 2 eV, so levels may lie further from one edge or both than is given, and one just inside the true gap may be missed.", "Another form of this crystal is 2 meV per atom lower, so this one may be unstable to a distortion that this supercell can't hold."]}, "run_times": {"this_property": ["Our DFT code, r²SCAN single point (16 atoms, 3×3×3 k-mesh): 6 s on 4 vCPUs (AMD EPYC).", "Our DFT code, HSE06 single point with band energies (16 atoms, 3×3×3 k-mesh, bands at 2 k-points): 37 s on 16 vCPUs (AMD EPYC).", "Our DFT code, r²SCAN single point with band energies (16 atoms, 4×4×4 k-mesh, bands at 4 k-points): 9 s on 4 vCPUs (AMD EPYC).", "Our DFT code, r²SCAN DFPT Γ-point phonons, permittivity and Born charges with their ground state (16 atoms, 4×4×4 k-mesh, further k-points of its own for the field's response): 23 s on 16 vCPUs (AMD EPYC).", "pydefect, finite-size charge corrections, 10 runs: 2 to 3 s each on 4 vCPUs, summing to 24 s.", "Its runs, timed or not, include those on the perfect crystal, and the semilocal search for the defect's structures."]}}